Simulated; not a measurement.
{"formula": "La2FeInO6", "space_group": "P2_1/c", "property": "band gap and magnetic moments under pressure", "method": {"name": "r²SCAN+U (U = 2.5 eV on Fe), from cells of slightly less and more volume with the shape and atoms relaxed, at 0 K", "program": "dft", "known_error": "In our tests of r²SCAN on nine mostly stiff crystals without moments, the gap's dE/d ln V was on average 1.0 eV from the measured one and its dE/dP 7 meV per GPa, though a soft crystal's error per GPa can be many times that, and those tests say nothing of a magnet's slopes."}, "notes": ["The remaining notes are on the crystal's structure and ground state.", "In our tests on oxides, the gap in r²SCAN with a U missed measured ones by 0.5 eV on average, and was about as often too wide as too narrow.", "r²SCAN+U can choose the wrong magnetic order, or give one to a crystal that really has none."], "caution": "Some of these results are doubtful; see the notes after them.", "structure": {"cell": {"a": 5.649, "b": 5.79, "c": 9.871, "beta": 125.18}, "sites": [["La", "4e", 0.2622, 0.0473, 0.7501], ["Fe", "2a", 0, 0, 0], ["In", "2d", 0.5, 0, 0.5], ["O", "4e", 0.1445, 0.0318, 0.2417], ["O", "4e", 0.2483, 0.7113, 0.0533], ["O", "4e", 0.339, 0.1964, 0.0504]], "relaxed_in": "r²SCAN+U (U = 2.5 eV on Fe)", "starting_structure": "a guess, made by putting other elements into a known structure and scaling its cell"}, "values": {"gap_slope_with_pressure_meV_per_GPa": null, "gap_slope_with_log_volume_eV": null, "least_direct_gap_slope_with_log_volume_eV": null, "log_moment_slope_with_log_volume": 0.03, "hydrostatic_bulk_modulus_GPa": 167}, "ground_state": {"method": "r²SCAN+U", "program": "dft", "energy_above_hull_meV_per_atom": 24, "band_gap_eV": 2.52, "magnetic_order": "antiferromagnetic"}, "notes_on_the_results": {"notes": ["With 2% less and more volume (steps of 0.02 in ln V), and the shape and atoms relaxed, in the same magnetic order, the pressure changes by +3.49 and −3.19 GPa, which is a bulk modulus of 167 GPa. Each 1% of volume changes a by 0.26%, b by 0.38% and c by 0.33%, and the angles too.", "The r²SCAN+U gap changes by −15 meV when squeezed and by +7 meV when stretched. Those make no single slope. The squeezed side alone gives a dE/d ln V of 0.77 eV and the stretched side 0.34, and neither counts as a result.", "The least direct gap changes by −15 meV when squeezed and by +7 meV when stretched. Those make no single slope. The squeezed side alone gives a dE/d ln V of 0.77 eV and the stretched side 0.34, and neither counts as a result.", "The integral of the spin density's size, which is 0.50 μB per atom, changes by −0.07% when squeezed and by +0.06% when stretched, so d ln m/d ln V is 0.03."]}, "run_times": {"this_property": ["r²SCAN+U relaxation in a fixed cell, 9 runs (40 atoms, 80 k-points, spin-polarised): from 59 s (1 step) to 2.7 min (4 steps) on 16 vCPUs (AMD EPYC), summing to 18 min.", "r²SCAN+U single point with band energies, 3 runs (40 atoms, 80 k-points, bands at 55 k-points, spin-polarised): 67 to 81 s each on 16 vCPUs (AMD EPYC), summing to 3.8 min.", "Together these used 5.9 vCPU-hours."]}}